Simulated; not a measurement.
{"formula": "AgSbSCl2", "space_group": "Cmcm", "property": "Mössbauer parameters", "of": {"nucleus": "121Sb"}, "method": {"name": "r²SCAN+rVV10", "program": "dft", "known_error": "In our tests its isomer shifts missed 16 measured ones by 0.5 mm/s on average, and its quadrupole couplings missed 83 measured ones of various elements, three of them Sb's, by 10% in the median."}, "notes": ["The parameters are for atoms at rest. Velocities are for the γ ray of 37.13 keV. The coupling is eQVzz, for the ground level's tabulated quadrupole moment Q of −543 mb (Stone, IAEA, INDC(NDS)-0833, 2021).", "The isomer shift is against InSb, from the density at the nucleus by a straight line that is fitted to the measured shifts of 16 sites. In our tests that line put InSb itself at +0.47 mm/s, and not at zero. How well it ranks similar crystals hasn't been tested.", "Spin–orbit coupling is left out, which can move the gradients at and beside Sb. In our tests it moved some heavy elements' by next to nothing, and Bi's in Bi₂Se₃ by over half.", "The remaining notes are on the crystal's structure and ground state.", "r²SCAN+rVV10 puts Cu's and Ag's filled d levels too high, so such a compound's gap is typically 1 to 2 eV too narrow, and can close."], "structure": {"cell": {"a": 3.884, "b": 13.922, "c": 8.662}, "sites": [["Ag", "4a", 0, 0, 0], ["Sb", "4c", 0, 0.2976, 0.25], ["S", "4c", 0, 0.9184, 0.25], ["Cl", "8f", 0, 0.3452, 0.5543]], "relaxed_in": "r²SCAN+rVV10", "starting_structure": "a calculated one from the Alexandria database"}, "values": {"sites": {"Sb": {"isomer_shift_mm_per_s": -7.69, "quadrupole_coupling_mm_per_s": -8.49, "Vzz_1e21_V_per_m2": 19.4, "asymmetry": 0.76, "Vzz_axis": "along c"}}}, "ground_state": {"method": "r²SCAN+rVV10", "program": "dft", "energy_above_hull_meV_per_atom": 18, "magnetic_order": "none"}, "notes_on_the_results": {"notes": ["By Löwdin's projections, Sb's valence shell holds 1.91 s and 2.16 p electrons, of which the p orbital along the axis of Vzz holds 0.64 electrons, and the two across it 0.76 each on average. These counts move charge from anions to cations, so they compare only between sites with like neighbours, and to about 0.03 electron. In our tests an imbalance of under 0.2 electron followed the gradient poorly. In a few test crystals an s electron was worth about −19 mm/s of shift, and a p electron +1."]}, "run_times": {"this_property": ["r²SCAN+rVV10 single point with electric field gradients (10 atoms, 192 k-points): 23 s on 4 vCPUs (Intel Xeon).", "r²SCAN+rVV10 single point (10 atoms, 192 k-points): 30 s on 4 vCPUs (Intel Xeon).", "Together these used 3.5 vCPU-minutes."]}}